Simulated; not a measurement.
{"formula": "C16H10Cl2N2O4", "space_group": "P2_1/c", "property": "Bader charges", "method": {"name": "r²SCAN+rVV10, with Bader's analysis of the density", "program": "our DFT code", "known_error": "In our tests on over 100 crystals, our DFT code's and VASP's mean charges of an element differed by 0.01 e in the median, and by about 0.3 e at most, in perchlorates, where our DFT code's match a calculation with all the electrons."}, "notes": ["Sites are numbered by element in the order of the structure's list, and are given only where an element's atoms differ by 0.05 e or more.", "A Bader charge is not an oxidation state: in a salt it's usually smaller, and in an alloy it also counts how the atoms share the space.", "Our own script averages the atoms' charges, and gives any maximum of the density on a bond between two like atoms of a non-metal or metalloid to those atoms."], "caution": "The crystal's structure or ground state is in some doubt; see the notes after the results.", "values": {"mean_charges_e": {"C": 0.37, "H": 0.22, "O": -1.21, "N": -1.38, "Cl": -0.28}, "charges_of_unlike_sites_e": {"C1": 0.02, "C2": 0.02, "C3": 0.52, "C4": 0.03, "C5": 0.49, "C6": 0.92, "C7": 0.95, "C8": 0.01, "H1": 0.15, "H2": 0.12, "H3": 0.56, "H4": 0.09, "H5": 0.2}, "mean_basin_volumes_Å3": {"C": 9.4, "H": 4.6, "O": 17.1, "N": 13.5, "Cl": 27.5}}, "structure": {"cell": {"a": 7.682, "b": 6.064, "c": 16.648, "beta": 115.32}, "sites": [["C", "4e", 0.0302, 0.0304, 0.0469], ["C", "4e", 0.0275, 0.7293, 0.4288], ["C", "4e", 0.0372, 0.217, 0.6596], ["C", "4e", 0.1479, 0.6091, 0.6155], ["C", "4e", 0.2073, 0.5486, 0.7029], ["C", "4e", 0.3624, 0.1705, 0.948], ["C", "4e", 0.4159, 0.5256, 0.4038], ["C", "4e", 0.4511, 0.1828, 0.0408], ["H", "4e", -0.0014, 0.5628, 0.8188], ["H", "4e", 0.1218, 0.6533, 0.9765], ["H", "4e", 0.2002, 0.1928, 0.2902], ["H", "4e", 0.1952, 0.767, 0.6022], ["H", "4e", 0.2965, 0.6539, 0.7577], ["O", "4e", 0.2415, 0.1956, 0.3974], ["O", "4e", 0.3368, 0.5325, 0.3215], ["N", "4e", 0.1524, 0.1457, 0.2229], ["Cl", "4e", 0.3968, 0.0966, 0.5927]], "relaxed_in": "r²SCAN+rVV10", "starting_structure": "a measured one from the Crystallography Open Database"}, "ground_state": {"method": "r²SCAN+rVV10", "program": "our DFT code", "energy_above_hull_meV_per_atom": 314, "magnetic_order": "none"}, "notes_on_the_results": {"notes": ["The remaining notes are on the crystal's structure and ground state.", "Its volume ends 5% smaller and its cell's a ends 7% shorter than in the measured structure from which it began. The calculation leaves out thermal and zero-point expansion.", "In our tests on crystals of molecules, so narrow a gap in r²SCAN+rVV10 was typically 25 to 40% narrower than HSE06's, which may itself be too narrow."]}, "run_times": {"this_property": ["Our DFT code, r²SCAN+rVV10 single point with Bader charges (68 atoms, 60 k-points): 63 s on 16 vCPUs (Intel Xeon)."]}}